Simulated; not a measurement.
{"formula": "Ag3(PF6)F2", "space_group": "C222", "property": "orbital make-up of the electronic states", "method": {"name": "r²SCAN+rVV10, with Löwdin's projections of the states", "program": "our DFT code", "known_error": "In our tests on 61 crystals, our DFT code and VASP agreed within 0.05 eV on a centre and 1 point on a share nine times in ten, but another choice of orbitals often changes a share by 10 to 60% of itself, and typically moves a centre by 0.1 eV, or by 0.3 for an early metal's d and 0.7 for a metal's p."}, "notes": ["Our DFT code projects the states on free atoms' orbitals, made orthogonal by Löwdin's method, and our own script averages over energy, so counts and shares are approximate.", "A shell's centre is the mean energy of the middle 80% of its filled states, over all its element's atoms, and its marks are the means around their 10% and 90% points. Its count includes its share of the bonds, so a formally empty shell has one too.", "What a shell has below the lowest energy that is counted, as in the 2s bands of N, O and F, is left out, so its count can be short.", "Energies are from the valence-band top, and states are counted down to −12 eV. A shell may have gaps between its marks, so its centre is a mean and needn't be a level. Weight in a distant band can pull a mark far out, and the centre too.", "The shares of the highest filled and the lowest empty state are means over any states that are degenerate with them. Those within 0.3 eV can differ, since a flatter band nearby can outweigh that state.", "The remaining notes are on the crystal's structure and ground state.", "r²SCAN+rVV10 puts Cu's and Ag's filled d levels too high, so such a compound's gap is typically 1 to 2 eV too narrow, and can close."], "caution": "Some of these results are doubtful; see the notes after them.", "structure": {"cell": {"a": 5.476, "b": 7.433, "c": 8.818}, "sites": [["Ag", "2a", 0, 0, 0], ["Ag", "4k", 0.25, 0.25, 0.7929], ["P", "2d", 0, 0, 0.5], ["F", "4g", 0, 0.2865, 0], ["F", "4h", 0, 0.2149, 0.5], ["F", "8l", 0.2099, -0.0032, 0.6307]], "relaxed_in": "r²SCAN+rVV10", "starting_structure": "a calculated one from the Alexandria database"}, "values": {"filled_shells": {"Ag 4d": {"electrons_per_atom": 9.9, "centre_eV": -1.52, "lower_mark_eV": -3.4, "upper_mark_eV": -0.5}, "P 3p": {"electrons_per_atom": 0.8, "centre_eV": -8.47, "lower_mark_eV": -8.6, "upper_mark_eV": -7.7}, "F 2p": {"electrons_per_atom": 5.6, "centre_eV": -4.83, "lower_mark_eV": -8.0, "upper_mark_eV": -2.4}}, "shares_within_0.3_eV_of_the_valence_band_top_percent": {"Ag 4d": 66, "F 2p": 31, "the rest": 3}, "shares_within_0.3_eV_of_the_conduction_band_bottom_percent": {"Ag 4d": 12, "F 2p": 12, "the rest": 76}, "shares_of_the_highest_filled_state_percent": {"Ag 4d": 66, "F 2p": 33, "the rest": 1}, "shares_of_the_lowest_empty_state_percent": {"Ag 4d": 14, "F 2p": 10, "the rest": 76}}, "ground_state": {"method": "r²SCAN+rVV10", "program": "our DFT code", "energy_above_hull_meV_per_atom": 115, "magnetic_order": "none"}, "notes_on_the_results": {"notes": ["The rest of the states lies in shells that aren't named, such as most elements' outer s, or in no orbital, as between the atoms. At the conduction-band bottom it is so large that the named shells are a poor description. Most metals' empty p shells aren't projected on, so their neighbours' counts and shares take in part of that weight.", "The remaining notes are on the crystal's structure and ground state.", "The crystal's relaxation moved far from the starting structure.", "The crystal's strongest bonds, judged by their lengths, formed layers before its relaxation, and now form a three-dimensional network."]}, "run_times": {"this_property": ["Our DFT code, r²SCAN+rVV10 single point with density of states (12 atoms, 108 k-points, 1,183-point k-mesh for the density of states): 32 s on 16 vCPUs (AMD EPYC)."]}}